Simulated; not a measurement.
{"formula": "BaHoCo4O7", "space_group": "Cmc2_1", "property": "refractive index and optical absorption", "method": {"name": "r²SCAN+U by independent particles, moved to HSE06's gap, without excitons, local fields, phonons or spin–orbit coupling", "program": "our DFT code", "known_error": "We have no test on magnets or with 4f electrons held in the core, and in our tests on 54 other crystals with direct gaps over 1.2 eV, it missed the refractive index measured below the gap by 3% on average."}, "notes": ["The onsets share the error of HSE06's gap. In our tests on 44 magnetic insulators of 3d metals, HSE06 missed the measured gap, mostly an edge of absorption, by 0.7 eV on average, and was usually too wide.", "The remaining notes are on the crystal's structure and ground state.", "Ho is calculated as trivalent, with its 4f electrons held in the core, so their moment and levels are left out. Its PAW file is pslibrary's, regenerated with an added f projector that was set by agreement with VASP.", "In our tests on oxides, the gap in r²SCAN with a U missed measured ones by 0.5 eV on average, and was about as often too wide as too narrow.", "r²SCAN+U can choose the wrong magnetic order, or give one to a crystal that really has none.", "With a U, an order of the d orbitals can distort a crystal far more than it really does."], "caution": "Some of these results are doubtful; see the notes after them.", "structure": {"cell": {"a": 6.321, "b": 10.917, "c": 10.273}, "sites": [["Ba", "4a", 0, 0.1819, 0], ["Ho", "4a", 0, 0.1539, 0.3688], ["Co", "4a", 0, 0.3405, 0.6764], ["Co", "4a", 0, 0.4987, 0.4384], ["Co", "8b", 0.2454, 0.0977, 0.6914], ["O", "4a", 0, 0.0311, 0.7809], ["O", "4a", 0, 0.3348, 0.4848], ["O", "4a", 0, 0.4924, 0.2552], ["O", "8b", 0.2311, 0.4117, 0.0008], ["O", "8b", 0.2346, 0.2287, 0.2307]], "relaxed_in": "r²SCAN+U (U = 2.3 eV on Co)", "starting_structure": "a calculated one from the Materials Project"}, "values": {"refractive_index_at_long_wavelengths": 2.06, "electronic_permittivity": 4.24, "refractive_index_at_589_nm": 2.26, "refractive_index_at_589_nm_by_polarisation": {"along a": 2.23, "along b": 2.25, "along c": 2.29}, "birefringence_at_long_wavelengths": 0.046, "birefringence_at_589_nm": 0.058, "abbe_number": null, "onset_of_direct_absorption_at_1_per_μm_eV": 2.18, "onset_above_band_gap_eV": 0.04, "onset_of_direct_absorption_at_10_per_μm_eV": 2.47, "direct_absorption_at_589_nm_per_μm": 0, "efficiency_of_an_ideal_solar_cell_0.5_μm_thick_by_direct_absorption_percent": 17.7}, "ground_state": {"method": "r²SCAN+U", "program": "our DFT code", "energy_above_hull_meV_per_atom": 9, "magnetic_order_without_4f_moments": "antiferromagnetic"}, "notes_on_the_results": {"notes": ["Every transition is moved up by 1.08 eV, which makes the least direct gap 2.16 eV, as in HSE06. That is also its band gap, to within 0.02 eV.", "The transition across r²SCAN+U's least direct gap is forbidden or nearly so: its Kane energy 2|p|²/m is under 0.01 eV. No transition at that point up to 3.0 eV higher has a mean Kane energy of 1 eV.", "Some polarisation reaches 1 per μm at 2.16 eV, and at 2.28 eV all of them do, a spread of 0.11 eV. By axis, it is first reached at 2.16 eV along a, 2.28 eV along b and 2.28 eV along c.", "Up to 9 eV, the mean ε₂, smoothed by 0.1 eV, has peaks of 1.4 at 2.5 eV, 1.5 at 3.3 eV and 2.4 at 5.0 eV.", "The mean index doesn't rise from 656 nm to 486, where it is 2.18 and 2.09, so it has no Abbe number.", "Sunlight (AM1.5G) offers 11.6 mA/cm² above the band gap of 2.15 eV, of which a film 500 nm thick on a mirror, with no reflection at its front, absorbs 10.4. With only the radiative loss of a perfect absorber with that gap, a film's efficiency would be 17.7%. That is as uncertain as the absorption near the edge.", "The shift exceeds the gap that it corrects, so the strength of the absorption near the edge is uncertain. Where that absorption is strong, the index is uncertain too, even at long wavelengths. In a magnet one shift for all transitions is crude, and those within an ion's own shell, which colour many such crystals, are missing. The 4f electrons of Ho are held in the core, so every transition from or to them is missing, and the real crystal can absorb light below these onsets.", "The remaining notes are on the crystal's structure and ground state.", "The crystal's relaxation began in space group P6_3mc with 26 atoms in the primitive cell, and didn't keep that symmetry."]}, "run_times": {"this_property": ["Our DFT code, HSE06 single point with band energies (52 atoms, 8 k-points, bands at 7 k-points, spin-polarised): 27 min on 32 vCPUs (AMD EPYC).", "Our DFT code, r²SCAN+U single point with independent-particle optics (52 atoms, 54 k-points, 534 bands, k·p interpolation between the k-points, spin-polarised): 8.5 min on 16 vCPUs (AMD EPYC).", "Our DFT code, r²SCAN+U single point with independent-particle optics (52 atoms, 54 k-points, 1 k-point for the optics, 186 empty bands, spin-polarised): 11 min on 16 vCPUs (AMD EPYC).", "Together these used 20 vCPU-hours."]}}